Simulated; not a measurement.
{"formula": "GaV3O8", "space_group": "Cm", "property": "dielectric response", "method": {"name": "PBEsol+U (U = 2.4 eV on V) perturbation theory, at 0 K, in its magnetic order", "program": "dft", "known_error": "In our tests of PBEsol on magnetic insulators, nearly all with a U, the electronic permittivity was typically 17% above the measured one (17 crystals, whose mean errors ran from 5 to 40%), and the static one typically 15% off, mostly too high, and at worst by about 43% (19, many measured at room temperature)."}, "notes": ["The indices and the reflectance, at normal incidence, hold well below the gap and above the vibrations, and the polarisability is by Clausius and Mossotti's relation. A single permittivity is a mean over directions, and the single index and the reflectance follow from the mean electronic permittivity. The principal indices are listed lowest first, and the birefringence is their spread.", "Tensors have x along a and y in the plane of a and b, and a Born tensor is that of the atom at its site's listed position, with a row for each direction of the field. An element's sites are numbered in the structure's order.", "The listed frequencies are harmonic, at Γ and transverse, with each degenerate set given once, and a negative one is imaginary. Stability away from Γ wasn't calculated.", "The remaining notes are on the crystal's structure and ground state.", "r²SCAN+U can choose the wrong magnetic order, or give one to a crystal that really has none.", "A U can give moments to a compound with one d electron that really has none, as it does the metal SrVO₃, and VO₂, whose ions really pair."], "caution": "Some of these results are doubtful; see the notes after them.", "values": {"static_permittivity": null, "electronic_permittivity": 8.45, "ionic_permittivity": null, "refractive_index": 2.91, "principal_refractive_indices": [2.74, 2.778, 3.183], "birefringence": 0.443, "reflectance_below_the_gap": 0.238, "electronic_polarisability_Å3_per_formula_unit": 23.2, "static_permittivity_tensor": null, "electronic_permittivity_tensor": [[10.1, 0, -0.2], [0, 7.72, 0], [-0.2, 0, 7.52]], "born_charges_e": [{"site": "Ga", "mean": 3.86, "tensor": [[4.26, 0, 0.21], [0, 3.18, 0], [0.23, 0, 4.12]]}, {"site": "V1", "mean": 4.07, "tensor": [[2.66, 0, -0.13], [0, 4.89, 0], [0, 0, 4.67]]}, {"site": "V2", "mean": 5.56, "tensor": [[4.27, 0, 0.25], [0, 7.82, 0], [0.56, 0, 4.6]]}, {"site": "V3", "mean": 4.34, "tensor": [[5.22, 0, 0.12], [0, 4.39, 0], [-0.62, 0, 3.41]]}, {"site": "O1", "mean": -1.9, "tensor": [[-0.96, 0, -1.04], [0, -0.97, 0], [0.07, 0, -3.77]]}, {"site": "O2", "mean": -2.32, "tensor": [[-3.84, 0, -0.83], [0, -1.02, 0], [-1.74, 0, -2.1]]}, {"site": "O3", "mean": -1.1, "tensor": [[-0.35, 0, 0.8], [0, -0.78, 0], [0.6, 0, -2.16]]}, {"site": "O4", "mean": -1.38, "tensor": [[-0.52, 0, -0.3], [0, -0.95, 0], [-0.07, 0, -2.68]]}, {"site": "O5", "mean": -2.49, "tensor": [[-2.39, 0, 0.12], [0, -2.51, 0], [0.4, 0, -2.58]]}, {"site": "O6", "mean": -2.99, "tensor": [[-3.75, 0, 0.2], [0, -4.08, 0], [-0.17, 0, -1.14]]}, {"site": "O7", "mean": -2.92, "tensor": [[-1.6, 0, 0.18], [0, -6.17, 0], [0.48, 0, -0.99]]}, {"site": "O8", "mean": -2.73, "tensor": [[-3.0, 0, 0.43], [0, -3.8, 0], [0.26, 0, -1.4]]}], "infrared_active_frequencies_cm-1": [-45, 140, 153, 155, 167, 213, 214, 235, 240, 255, 280, 288, 303, 309, 310, 338, 353, 385, 396, 420, 439, 456, 472, 475, 495, 510, 520, 643, 659, 699, 789, 817, 932], "permittivity_that_each_adds": null, "other_optical_frequencies_cm-1": [], "highest_polar_longitudinal_frequency_cm-1": 969}, "structure": {"cell": {"a": 11.843, "b": 3.723, "c": 6.476, "beta": 106.94}, "sites": [["Ga", "2a", 0, 0, 0], ["V", "2a", 0.0915, 0, 0.5697], ["V", "2a", 0.3017, 0, 0.0346], ["V", "2a", 0.3971, 0, 0.6141], ["O", "2a", 0.0618, 0, 0.3034], ["O", "2a", 0.1511, 0, 0.9446], ["O", "2a", 0.2567, 0, 0.6487], ["O", "2a", 0.3378, 0, 0.3016], ["O", "2a", 0.4578, 0, 0.9492], ["O", "2a", 0.563, 0, 0.612], ["O", "2a", 0.8309, 0, 1.0017], ["O", "2a", 0.9412, 0, 0.6532]], "relaxed_in": "r²SCAN+U (U = 1 eV on V)", "starting_structure": "a calculated one from the Alexandria database"}, "ground_state": {"method": "r²SCAN+U", "program": "dft", "energy_above_hull_meV_per_atom": 29, "magnetic_order": "ferromagnetic", "kind_of_order_is_decided_in_this_method": false}, "notes_on_the_results": {"notes": ["For one entry of the Born tensor of the site O3, PBEsol+U, on its own structure, gives −0.35 e and HSE06 gives −3.61 e. So large a difference is rare in our runs, and either calculation's Born charges may be far off, as may any figure that rests on them.", "Perturbation theory here doesn't take r²SCAN+U with spin, so the crystal was relaxed again in PBEsol+U, with a U of 2.4 eV on V. These results are for that crystal, and the structure that is given is the one from which it began. The new cell is 0.3% smaller, and its gap on the k-mesh is 0.65 eV.", "The static permittivity is too unsure to count as a result. A vibration at Γ is imaginary, at 45i cm⁻¹, so in PBEsol+U the crystal would distort, unless zero-point motion or heat holds it. The ions' response holds only at a minimum. Moving the atoms along the vibration at 45i cm⁻¹ would lower the space group to P1. From the electrons and the real vibrations alone, the static permittivity would be 23.3 along b, and from 19.1 to 20.0 in the plane of a and c, with a mean of 20.8.", "The lowest optical vibration's kinetic energy is 90% V, and the highest one's 84% O and 16% V.", "By site, the lowest vibration's kinetic energy is 84% V2.", "With so narrow a gap the electronic permittivity can be far off.", "A separate calculation in HSE06, on the structure that is given, gave a mean electronic permittivity of 5.55. HSE06 was usually the nearer to measurement in our tests on magnets, so this record's electronic permittivity and indices may be too high by more than its known error says. But with so narrow a gap HSE06's can be far off too.", "The remaining notes are on the crystal's structure and ground state.", "Another structure of this formula, one from Alexandria in space group Cm too, with much the same sites, lies 5 meV per atom below the crystal.", "The magnetic order is undecided, since the lowest states are too close to rank with confidence."]}, "run_times": {"this_property": ["PBEsol+U single point, 5 runs (12 atoms, spin-polarised): from 10 s (36 k-points, light settings) to 95 s (288 k-points) on 4 vCPUs (Intel Xeon), summing to 3.4 min.", "PBEsol+U search for the lowest filling of the orbitals, 2 runs (12 atoms, 30 k-points, spin-polarised, light settings): 18 to 54 s each on 4 vCPUs (Intel Xeon).", "PBEsol+U relaxation (12 atoms, 144 k-points, spin-polarised, 10 steps): 2.5 min on 16 vCPUs (Intel Xeon).", "PBEsol+U single point with band energies, 3 runs (12 atoms, 288 k-points, spin-polarised): from 23 s (bands at 11 k-points) to 35 s (bands at 239 k-points) on 16 vCPUs, summing to 87 s.", "PBEsol+U DFPT Γ-point phonons, permittivity and Born charges with their ground state (12 atoms, 288 k-points, 288-point k-mesh for the field's response in a reduced basis, spin-polarised): 49 min on 16 vCPUs (AMD EPYC).", "Together these used 14 vCPU-hours."]}}